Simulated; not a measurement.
{"material": "amorphous SiO₂/largely crystalline HfO₂ with an oxide layer of 75% P and 25% Ti", "family": "dipole layers between amorphous silica and largely crystalline hafnia", "design": {"dopant": "P", "codopant": "Ti", "share": 25}, "added_cations_1e14_per_cm2": {"P": 5.44, "Ti": 1.81}, "method": "Learned potentials made this structure. NEP89 quenched the two films, and PET-MAD relaxed them, and then, with every mass set to 25 u, melted the middle of the stack at 5000 K, held it at 3200 K for 4.5 ps, cooled it to 1400 K in 9 ps and then to 100 K, and relaxed it. r²SCAN at 500 eV (PAW, Γ point, dipole correction) then relaxed it for up to 12 steps, towards 0.12 eV/Å. Atoms tagged 0 stayed where the potentials put them, and those tagged 2 moved as one body. The undoped stacks' and crystalline oxides' values were calculated beforehand in the DFT code, with the same PAW files. A threshold shift is the vacuum step of a blank, which is the same stack with a layer of HfO₂, less this stack's. Each film's order is measured by the strongest Bragg peak of its outermost 12 cations, which is 1 in a perfect crystal. With only that many atoms, even a glass has a sizeable peak by chance. They are mostly atoms that are held during the melt, so either film can be less ordered nearer the layer. A cell counts only if a chain of bonds to oxygen joins the silica to the hafnia. By our own rule, a bond is within 1.25 times the sum of two covalent radii, or 3.1 Å for Ag, Cd, Hg, Tl, Pb, Bi and Po. This test wasn't applied to the blank's cells, or to those of the check against measurements. In trials with P alone, no chain of bonds joined the silica to the hafnia in 3 of 16 cells. The shift of such a cell is that of two separate faces with the oxide between them, and not of a bonded gate stack.", "check_against_measurements": "This method missed its check: for six elements, differences between mean shifts were 0.32 V off, where 0.25 was allowed and predicting no change gives 0.44. That supports a large change's direction, and not its size. The other quantities are unchecked. No measured shift was compared for P. Measured with Ti alone, in other stacks: about +0.25 V for 1 nm of its oxide (Maeng et al., Applied Physics Letters 96, 082905, 2010).", "limits": "There is no silicon channel, gate metal or fixed charge, and the layer was put at the interface by hand. The potentials have no explicit long-range electrostatics. PET-MAD's energies favour large dipoles more than r²SCAN's do, so it probably exaggerates differences between layers. The slab's free faces can set its gap. The melt's height is fixed by an assumed volume for each oxide, which the added thickness mostly repeats.", "zero_of_the_shifts": "The blank only adds HfO₂ to HfO₂, which should shift nothing, yet its vacuum step lies 0.26 ± 0.05 V from that of the stack with no layer, for an unknown cause. So the zero of these shifts is unsure by about that much, and those from the blank were mostly more negative than the measured ones.", "threshold_shift_of_all_cells_V": {"mean": -0.419, "standard_error": 0.09, "cells": 112, "mean_from_the_stack_with_no_layer": -0.178}, "r2SCAN": {"vacuum_step_hafnia_less_silica_eV": -1.056, "slab_gap_eV": 3.503, "highest_filled_state_shares": {"Si": 0.0, "O": 0.94, "Hf": 0.01, "P": 0.04, "Ti": 0.01}, "lowest_empty_state_shares": {"Si": 0.01, "O": 0.21, "Hf": 0.0, "P": 0.01, "Ti": 0.76}, "threshold_shift_V": 0.094, "largest_force_left_eV_per_angstrom": 0.107, "dopants": {"P": {"effective_coordination_number": 3.84, "oxygen_bond_angstrom": 1.535, "share_of_its_oxygens_on_Si": 0.05, "share_of_its_oxygens_on_Hf": 0.57}, "Ti": {"effective_coordination_number": 3.58, "oxygen_bond_angstrom": 1.822, "share_of_its_oxygens_on_Si": 0.44, "share_of_its_oxygens_on_Hf": 0.11}}, "strongest_Bragg_peak_of_the_outermost": {"Hf": 1.0, "Si": 0.58}, "fewest_bonds_to_cut_to_part_the_films": 6, "Si_O_Si_bridges": 44, "oxygens_on_one_Si": 8, "O_O_bonds": 0}, "structure_from_the_learned_potentials": {"cell_angstrom": [10.5, 10.5, 30.0], "elements": "Si O Si O O Si Si O Si O O O O Si O Si O O O O Si O Si O O Si Si Si O O O O Si O O Si O O O Si O O O Si O Si O O O O O O O Si Si O O O O O O O Si Si Si O Si O O Si O O Hf Hf Hf Hf Hf O O O Hf Hf O Hf Hf O O O O O O Hf O O O O O O Hf Hf O Hf O O O O O O Hf O O O Hf O Hf O Hf Hf O O O O O Hf O Hf O O O O O Hf Hf O Hf Hf O O O O O O O O O P O O P P O P Ti O O O O O O P O O O O O O O O O P Ti", "tags": "111100101001000000000101111000010101001010100010101100110001111111110011222122222111221121121212111112121112121222121121221212121221122121112122111111111111111111111111111", "positions_angstrom": [[7.854, 5.137, 8.719], [5.496, 1.414, 11.662], [1.112, 1.187, 11.767], [9.208, 9.15, 13.994], [0.617, 8.298, 5.707], [5.634, 7.336, 8.388], [7.194, 5.562, 11.238], [6.863, 6.361, 8.837], [7.836, 9.94, 14.211], [8.092, 10.269, 7.784], [0.619, 5.64, 5.843], [4.807, 7.695, 9.689], [3.835, 1.949, 5.217], [0.667, 4.243, 6.673], [4.625, 6.351, 7.562], [8.202, 0.136, 6.189], [4.425, 3.103, 7.458], [7.179, 9.641, 5.377], [0.771, 4.534, 8.272], [8.822, 2.155, 8.418], [4.677, 1.736, 8.297], [7.674, 4.418, 10.163], [8.435, 2.931, 7.051], [2.046, 8.77, 9.879], [7.141, 6.139, 19.759], [4.185, 6.44, 10.557], [4.057, 0.929, 11.12], [1.352, 7.004, 6.303], [7.817, 1.752, 6.066], [5.42, 7.312, 5.216], [9.778, 3.491, 6.351], [9.886, 8.541, 9.718], [3.579, 0.453, 5.86], [7.037, 3.54, 14.723], [2.006, 3.444, 6.24], [2.849, 8.715, 11.302], [9.753, 10.49, 5.709], [1.272, 7.04, 7.937], [3.416, 7.253, 11.706], [5.799, 8.831, 5.782], [4.037, 9.813, 11.174], [2.869, 7.014, 5.755], [2.717, 1.35, 11.909], [7.788, 0.97, 8.832], [6.238, 1.427, 8.621], [0.658, 9.84, 6.205], [7.792, 2.4, 12.365], [2.009, 0.063, 5.65], [9.199, 6.043, 8.624], [0.725, 9.852, 7.814], [7.845, 0.639, 10.406], [0.861, 9.337, 18.466], [3.978, 0.544, 7.438], [3.627, 3.347, 6.063], [9.567, 6.958, 9.965], [0.614, 0.353, 10.44], [5.976, 8.555, 7.375], [4.214, 4.76, 5.464], [7.401, 4.099, 7.574], [0.501, 6.252, 10.34], [6.682, 9.351, 15.131], [3.886, 1.684, 9.695], [7.918, 3.624, 13.396], [1.457, 5.83, 9.078], [7.074, 1.09, 11.772], [5.542, 5.709, 11.123], [0.679, 9.516, 9.424], [8.758, 6.134, 15.578], [4.566, 9.791, 5.299], [4.319, 6.324, 5.959], [0.545, 2.683, 12.047], [2.995, 5.648, 9.692], [6.83, 4.405, 23.253], [9.418, 2.652, 24.351], [4.167, 9.654, 24.344], [2.568, 4.256, 18.827], [9.42, 9.652, 24.349], [8.271, 0.906, 24.777], [5.421, 6.153, 22.768], [2.7, 6.154, 22.964], [1.584, 4.405, 23.255], [5.221, 6.21, 20.536], [1.18, 2.92, 18.939], [0.221, 2.78, 20.612], [9.417, 6.151, 24.351], [5.461, 4.408, 24.728], [6.665, 8.102, 21.168], [0.948, 0.852, 21.004], [0.211, 7.907, 24.717], [4.175, 7.902, 20.625], [4.1, 4.468, 20.293], [1.584, 7.905, 23.247], [10.463, 1.692, 15.798], [8.27, 4.405, 24.779], [1.356, 9.328, 15.953], [0.21, 4.4, 24.725], [3.988, 2.561, 18.538], [8.928, 9.945, 19.871], [0.671, 9.194, 14.003], [7.092, 4.902, 16.123], [4.024, 0.861, 20.727], [6.833, 7.9, 23.249], [9.629, 4.712, 20.399], [2.697, 2.657, 22.967], [6.585, 1.026, 21.111], [2.685, 4.286, 16.814], [5.714, 6.362, 16.069], [0.172, 2.647, 22.769], [5.008, 2.583, 20.716], [7.951, 6.151, 22.957], [6.378, 9.764, 19.168], [5.418, 2.663, 22.768], [6.834, 0.905, 23.249], [2.697, 9.656, 22.956], [0.298, 9.503, 20.54], [5.46, 0.906, 24.716], [7.655, 0.864, 19.357], [5.064, 9.653, 20.732], [8.271, 7.898, 24.777], [1.627, 5.958, 18.982], [7.946, 2.657, 22.963], [3.02, 7.909, 24.774], [9.644, 7.582, 20.024], [4.168, 2.656, 24.354], [1.419, 7.976, 21.165], [1.581, 0.905, 23.25], [8.301, 0.819, 15.062], [3.02, 0.903, 24.775], [1.502, 4.35, 21.163], [0.169, 9.656, 22.764], [5.461, 7.905, 24.72], [7.767, 8.082, 19.515], [7.908, 4.254, 19.624], [3.02, 4.408, 24.784], [4.169, 6.155, 24.353], [0.535, 6.187, 20.569], [5.42, 9.651, 22.761], [8.088, 4.416, 17.692], [4.89, 6.444, 18.44], [6.507, 4.154, 21.133], [0.176, 6.15, 22.77], [10.308, 7.588, 16.943], [0.211, 0.9, 24.723], [7.943, 9.652, 22.967], [1.76, 8.989, 12.449], [10.196, 6.534, 15.674], [6.321, 2.553, 18.953], [5.471, 1.174, 17.009], [5.53, 7.26, 17.304], [9.238, 0.97, 16.281], [0.307, 7.197, 14.478], [2.089, 4.868, 15.542], [5.124, 10.029, 15.921], [0.584, 0.661, 13.287], [4.669, 8.485, 16.982], [7.262, 10.368, 12.787], [6.984, 7.685, 17.677], [0.569, 5.327, 16.1], [7.512, 5.031, 12.714], [5.27, 2.506, 17.706], [9.595, 9.94, 16.755], [8.815, 2.356, 20.068], [5.522, 3.728, 16.887], [9.458, 3.666, 13.938], [2.773, 5.964, 14.876], [8.302, 6.795, 11.009], [8.477, 1.447, 17.483], [3.98, 10.339, 14.813], [1.704, 3.656, 14.62], [0.381, 9.062, 17.077], [0.379, 2.618, 13.911]]}, "structure_after_r2SCAN": {"cell_angstrom": [10.5, 10.5, 30.0], "elements": "Si O Si O O Si Si O Si O O O O Si O Si O O O O Si O Si O O Si Si Si O O O O Si O O Si O O O Si O O O Si O Si O O O O O O O Si Si O O O O O O O Si Si Si O Si O O Si O O Hf Hf Hf Hf Hf O O O Hf Hf O Hf Hf O O O O O O Hf O O O O O O Hf Hf O Hf O O O O O O Hf O O O Hf O Hf O Hf Hf O O O O O Hf O Hf O O O O O Hf Hf O Hf Hf O O O O O O O O O P O O P P O P Ti O O O O O O P O O O O O O O O O P Ti", "tags": "111100101001000000000101111000010101001010100010101100110001111111110011222122222111221121121212111112121112121222121121221212121221122121112122111111111111111111111111111", "positions_angstrom": [[7.832, 5.12, 8.736], [5.385, 1.425, 11.633], [0.975, 1.162, 11.793], [8.969, 9.155, 14.02], [0.617, 8.298, 5.707], [5.634, 7.336, 8.388], [7.159, 5.541, 11.254], [6.863, 6.361, 8.837], [7.529, 9.842, 14.204], [8.092, 10.269, 7.784], [0.619, 5.64, 5.843], [4.807, 7.721, 9.685], [3.835, 1.949, 5.217], [0.667, 4.243, 6.673], [4.625, 6.351, 7.562], [8.202, 0.136, 6.189], [4.425, 3.103, 7.458], [7.179, 9.641, 5.377], [0.771, 4.534, 8.272], [8.822, 2.155, 8.418], [4.677, 1.736, 8.297], [7.616, 4.395, 10.17], [8.435, 2.931, 7.051], [1.99, 8.758, 9.903], [6.768, 6.006, 19.839], [4.169, 6.473, 10.553], [3.929, 0.946, 11.119], [1.352, 7.004, 6.303], [7.817, 1.752, 6.066], [5.42, 7.312, 5.216], [9.778, 3.491, 6.351], [9.844, 8.509, 9.693], [3.579, 0.453, 5.86], [6.776, 3.472, 14.694], [2.006, 3.444, 6.24], [2.724, 8.692, 11.364], [9.753, 10.49, 5.709], [1.272, 7.04, 7.937], [3.395, 7.262, 11.712], [5.799, 8.831, 5.782], [3.874, 9.836, 11.273], [2.869, 7.014, 5.755], [2.576, 1.415, 11.871], [7.788, 0.97, 8.832], [6.238, 1.427, 8.621], [0.658, 9.84, 6.205], [7.676, 2.341, 12.396], [2.009, 0.063, 5.65], [9.19, 5.996, 8.643], [0.725, 9.852, 7.814], [7.785, 0.63, 10.412], [0.477, 9.208, 18.5], [3.978, 0.544, 7.438], [3.627, 3.347, 6.063], [9.552, 6.926, 9.97], [0.519, 0.324, 10.448], [5.976, 8.555, 7.375], [4.214, 4.76, 5.464], [7.401, 4.099, 7.574], [0.497, 6.245, 10.342], [6.333, 9.192, 15.038], [3.832, 1.66, 9.667], [7.743, 3.566, 13.432], [1.452, 5.833, 9.076], [6.954, 1.056, 11.757], [5.515, 5.726, 11.121], [0.632, 9.501, 9.422], [8.411, 5.999, 15.613], [4.566, 9.791, 5.299], [4.319, 6.324, 5.959], [0.324, 2.61, 12.133], [2.989, 5.671, 9.686], [6.434, 4.265, 23.308], [9.021, 2.512, 24.407], [3.77, 9.514, 24.4], [2.178, 4.128, 18.906], [9.023, 9.512, 24.404], [7.874, 0.766, 24.832], [5.024, 6.013, 22.824], [2.303, 6.014, 23.019], [1.187, 4.265, 23.311], [4.852, 6.068, 20.591], [0.789, 2.782, 18.979], [-0.161, 2.64, 20.658], [9.02, 6.011, 24.406], [5.065, 4.268, 24.783], [6.294, 7.976, 21.224], [0.571, 0.715, 21.061], [-0.186, 7.767, 24.773], [3.819, 7.766, 20.661], [3.722, 4.326, 20.356], [1.187, 7.766, 23.303], [10.108, 1.486, 15.804], [7.873, 4.265, 24.835], [0.98, 9.234, 15.99], [-0.186, 4.26, 24.781], [3.603, 2.439, 18.536], [8.556, 9.814, 19.939], [0.436, 9.083, 14.01], [6.73, 4.756, 16.164], [3.659, 0.721, 20.759], [6.436, 7.76, 23.305], [9.245, 4.574, 20.458], [2.3, 2.517, 23.023], [6.209, 0.876, 21.16], [2.374, 4.288, 16.9], [5.332, 6.192, 16.11], [-0.224, 2.507, 22.825], [4.634, 2.44, 20.766], [7.555, 6.011, 23.013], [6.025, 9.614, 19.209], [5.021, 2.523, 22.824], [6.437, 0.765, 23.305], [2.3, 9.516, 23.012], [-0.076, 9.368, 20.588], [5.063, 0.766, 24.772], [7.293, 0.726, 19.413], [4.706, 9.516, 20.778], [7.874, 7.758, 24.832], [1.226, 5.823, 19.036], [7.549, 2.517, 23.018], [2.624, 7.769, 24.83], [9.269, 7.452, 20.067], [3.771, 2.516, 24.409], [1.032, 7.837, 21.222], [1.184, 0.765, 23.305], [7.877, 0.697, 15.145], [2.624, 0.763, 24.831], [1.124, 4.206, 21.207], [-0.228, 9.516, 22.819], [5.064, 7.765, 24.776], [7.391, 7.942, 19.565], [7.533, 4.114, 19.68], [2.623, 4.268, 24.84], [3.772, 6.016, 24.409], [0.146, 6.055, 20.621], [5.023, 9.511, 22.816], [7.7, 4.3, 17.749], [4.529, 6.288, 18.488], [6.128, 4.005, 21.184], [-0.221, 6.01, 22.826], [9.959, 7.46, 16.965], [-0.186, 0.76, 24.779], [7.546, 9.512, 23.023], [1.572, 8.845, 12.472], [9.845, 6.42, 15.693], [5.927, 2.382, 18.98], [5.068, 0.969, 17.053], [5.167, 7.092, 17.345], [8.864, 0.825, 16.325], [-0.055, 7.108, 14.502], [1.767, 4.78, 15.6], [4.791, 9.84, 15.922], [0.478, 0.555, 13.294], [4.319, 8.322, 17.007], [7.044, 10.311, 12.756], [6.622, 7.512, 17.718], [0.232, 5.214, 16.11], [7.437, 4.985, 12.726], [4.888, 2.322, 17.722], [9.198, 9.795, 16.808], [8.426, 2.219, 20.134], [5.194, 3.502, 16.858], [9.252, 3.566, 14.056], [2.416, 5.854, 14.864], [8.301, 6.747, 11.029], [8.141, 1.336, 17.538], [3.589, 10.103, 14.854], [1.453, 3.489, 14.754], [0.004, 8.942, 17.107], [0.14, 2.481, 13.996]]}, "notes_on_the_results": {"note": "This is one small cell. Its step scatters from cell to cell by 0.6 to 1.2 V, depending on the layer, so only the mean of many is a prediction. A state's shares are as the DFT code divides it among the atoms, and another division would give other shares. In 32 of the 112 cells in the mean, cutting 3 bonds or fewer would part the two films. The other 80 have a mean shift of −0.44 ± 0.11 V."}, "run_times": ["melt and quench of 2 cells with the learned potential PET-MAD, 64 runs (171 atoms): 2,286 to 6,537 s each on 4 vCPUs (AMD EPYC, Intel Xeon).", "r²SCAN relaxation, 127 runs (171 atoms): 95 to 1,172 s each on 16 vCPUs (AMD EPYC, Intel Xeon).", "HSE06 single point, 3 runs (171 atoms): 509 to 821 s each on 16 vCPUs (AMD EPYC, Intel Xeon)."]}